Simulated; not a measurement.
{"formula": "Pb(OH)Cl", "space_group": "Pnma", "property": "refractive index and optical absorption", "method": {"name": "r²SCAN with spin–orbit coupling, by independent particles, with the shift that would give HSE06's gap without the coupling, and without excitons, local fields or phonons", "program": "dft", "known_error": "In our tests it missed 15 measured gaps of compounds of Tl, Pb or Bi by 0.4 eV on average, mostly too low, and eight refractive indices were 4% too high."}, "notes": ["Each transition is smeared by 0.1 eV, which limits how well an onset is placed.", "In our tests on five halides of Tl or Pb, HSE06's gap with the coupling was 0.4 to 1.0 eV narrower than the measured one.", "The remaining notes are on the crystal's structure and ground state.", "The gap in r²SCAN is typically 20 to 30% too narrow, by our tests.", "With spin–orbit coupling a gap in r²SCAN is usually too narrow, so it needn't be nearer the real one than the gap without."], "structure": {"cell": {"a": 7.146, "b": 4.05, "c": 9.735}, "sites": [["Pb", "4c", 0.2056, 0.25, 0.0846], ["O", "4c", 0.3746, 0.25, 0.4594], ["H", "4c", 0.291, 0.25, 0.3814], ["Cl", "4c", 0.4371, 0.25, 0.8219]], "relaxed_in": "r²SCAN", "starting_structure": "a measured one from the Crystallography Open Database"}, "values": {"refractive_index_at_long_wavelengths": 2.09, "electronic_permittivity": 4.36, "refractive_index_at_589_nm": 2.16, "refractive_index_at_589_nm_by_polarisation": {"along a": 2.12, "along b": 2.18, "along c": 2.19}, "birefringence_at_long_wavelengths": 0.056, "birefringence_at_589_nm": 0.069, "abbe_number": 19, "onset_of_direct_absorption_at_1_per_μm_eV": 4.15, "onset_above_band_gap_eV": 0.04, "onset_of_direct_absorption_at_10_per_μm_eV": 4.54, "direct_absorption_at_589_nm_per_μm": 0, "efficiency_of_an_ideal_solar_cell_0.5_μm_thick_by_direct_absorption_percent": 0.0}, "ground_state": {"method": "r²SCAN", "program": "dft", "energy_above_hull_meV_per_atom": 0, "magnetic_order": "none"}, "notes_on_the_results": {"notes": ["Every transition is moved up by 0.59 eV, which without the coupling would make the least direct gap 4.50 eV, as in HSE06. The coupling narrows r²SCAN's least direct gap by 0.36 eV, to 3.56 eV, which the shift makes 4.15 eV. It narrows r²SCAN's band gap by 0.33 eV, and the same change turns the 4.44 eV in HSE06 into 4.11 eV.", "Some polarisation reaches 1 per μm at 4.15 eV, and at 4.35 eV all of them do, a spread of 0.20 eV. By axis, it is first reached at 4.21 eV along a, 4.35 eV along b and 4.15 eV along c.", "Up to 11 eV, the mean ε₂, smoothed, has peaks of 7.0 at 5.4 eV and 5.3 at 7.6 eV.", "Without the coupling, by the same functional and shift, absorption would reach 1 per μm at 4.52 eV, which is 0.08 eV above its band gap of 4.44 eV; the spread between polarisations would be 0.34 eV; the index at 589 nm would be 2.11; the Abbe number would be 23.2; a film's efficiency would be 0.0%."]}, "run_times": {"this_property": ["r²SCAN single point, 2 runs (16 atoms): 6 s (36 k-points) and 13 s (144 k-points) on 4 vCPUs (AMD EPYC).", "HSE06 single point with band energies (16 atoms, 30 k-points, bands at 6 k-points): 42 s on 16 vCPUs (Intel Xeon).", "r²SCAN+SOC single point with band energies (16 atoms, 36 k-points, with a search for the band edges over many further k-points): 14 s on 16 vCPUs (AMD EPYC).", "r²SCAN+SOC single point with independent-particle optics (16 atoms, 108 k-points, 2,916-point k-mesh for the optics, 114 empty bands): 27 min on 32 vCPUs (AMD EPYC).", "r²SCAN single point with independent-particle optics (16 atoms, 108 k-points, 2,916-point k-mesh for the optics, 57 empty bands): 2.6 min on 16 vCPUs (AMD EPYC).", "r²SCAN single point with independent-particle optics (16 atoms, 60 k-points, 57 empty bands): 3.2 min on 4 vCPUs (AMD EPYC).", "Together these used 16 vCPU-hours."]}}